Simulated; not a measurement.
{"formula": "Mg3NF3", "space_group": "Pm-3m", "property": "Seebeck coefficient against doping and temperature", "of": {"carriers": "electrons"}, "method": {"name": "Boltzmann equation at a constant relaxation time, on HSE06's bands with spin–orbit coupling, as our own script fitted them to its levels and r²SCAN's", "program": "The DFT code and BoltzTraP2 26.3.1"}, "notes": ["BoltzTraP2 interpolated the bands from 47 k-points that symmetry leaves distinct, and misses further points near the edges by about 1 meV.", "Each mass is that of one parabolic band with as many electrons and the same conductivity or Seebeck coefficient.", "While one sign of carrier conducts, the coefficient depends on how the relaxation time changes with energy, and not on its length. The second set of values has scattering in proportion to the density of states, which in doped crystals missed measurements by more, nearly always falling short, and sometimes had the wrong sign.", "The highest power factor is sought among the dopings of 10¹⁷ to 10²¹ per cm³ that give the coefficient the carriers' own sign, and leave the Fermi level within 0.5 eV of the gap.", "Doping only moves the Fermi level in the static crystal's bands, which is crude at 10²¹ per cm³. Phonon drag and polarons are left out, and whether the crystal can be so doped or so heated isn't calculated.", "The remaining notes are on the crystal's structure and ground state.", "The gap in r²SCAN is typically 20 to 30% too narrow, by our tests."], "caution": "Some of these results are doubtful; see the notes after them.", "structure": {"cell": {"a": 4.205}, "sites": [["Mg", "3c", 0, 0.5, 0.5], ["N", "1b", 0.5, 0.5, 0.5], ["F", "3d", 0.5, 0, 0]], "relaxed_in": "r²SCAN", "starting_structure": "a measured one from the Crystallography Open Database"}, "values": {"net_doping_per_cm3": [1e+18, 1e+19, 1e+20, 1e+21], "seebeck_coefficient_microvolt_per_K": {"300 K": [-377, -189, -56, null], "600 K": [-467, -272, -106, null], "900 K": [-520, -324, -145, null]}, "seebeck_coefficient_with_scattering_by_density_of_states_microvolt_per_K": {"300 K": [-328, -148, -35, null], "600 K": [-419, -226, -72, null], "900 K": [-471, -276, -104, null]}, "conductivity_over_relaxation_time_1e18_per_ohm_m_s": {"300 K": [0.069, 0.68, 6.5, null], "600 K": [0.067, 0.67, 6.4, null], "900 K": [0.065, 0.65, 6.3, null]}, "fermi_level_above_the_conduction_band_bottom_eV": {"300 K": [-0.05, 0.02, 0.19, null], "600 K": [-0.15, -0.02, 0.17, null], "900 K": [-0.27, -0.09, 0.15, null]}, "conductivity_mass_in_electron_masses": {"300 K": [0.41, 0.41, 0.43, null], "600 K": [0.42, 0.42, 0.44, null], "900 K": [0.43, 0.43, 0.45, null]}, "seebeck_mass_in_electron_masses": {"300 K": [0.4, 0.4, 0.41, null], "600 K": [0.41, 0.41, 0.41, null], "900 K": [0.41, 0.41, 0.42, null]}, "highest_power_factor_over_relaxation_time_1e10_W_per_m_K2_s": {"300 K": 2.6, "600 K": 7.4, "900 K": 13}, "doping_at_that_power_factor_per_cm3": {"300 K": 2e+19, "600 K": 7e+19, "900 K": 1e+20}, "seebeck_coefficient_at_that_power_factor_microvolt_per_K": {"300 K": -129, "600 K": -131, "900 K": -132}, "gap_of_these_bands_eV": 5.35}, "ground_state": {"method": "r²SCAN", "program": "dft", "energy_above_hull_meV_per_atom": 0, "magnetic_order": "none"}, "notes_on_the_results": {"notes": ["The bands are r²SCAN's, corrected by a fit to HSE06's own levels at 46 k-points. Near the edges the fit misses a point that is left out of it by about 1 meV, on average.", "The bands have a gap of 5.35 eV, against a gap of 4.47 eV in r²SCAN with spin–orbit coupling.", "Within 0.3 eV of their bottom, the conduction bands have minima at Γ (one valley).", "A null Seebeck coefficient at one doping is where the Fermi level would lie over 0.5 eV beyond the gap, which wasn't calculated."], "on_the_method": {"known_error": "In our only tests with gaps over 1 eV in r²SCAN, on three oxides and TiCoSb, whose gaps reach 2.2 eV, it fell short of all 14 measured coefficients, typically by a third."}}, "run_times": {"this_property": ["r²SCAN+SOC single point with band energies, 4 runs (7 atoms, 128 k-points): from 6 s (bands at 8 k-points) to 11 s (bands at 37 k-points) on 4 vCPUs (AMD EPYC), summing to 35 s.", "Gaussian-process model of a hybrid's correction to the bands, 3 runs: 1 s each on 4 vCPUs, summing to 3 s.", "HSE06+SOC single point with band energies, 2 runs (7 atoms, 5×5×5 k-mesh, light settings): 48 s (bands at 16 k-points) and 55 s (bands at 20 k-points) on 16 vCPUs (AMD EPYC).", "BoltzTraP2, band interpolation and Boltzmann transport (7 atoms, 4 bands, 47 irreducible k-points): 4 s on 4 vCPUs (Intel Xeon).", "BoltzTraP2, band interpolation and search for valleys (7 atoms, 4 bands, 47 irreducible k-points): 2 s on 4 vCPUs (Intel Xeon).", "Together these used 30 vCPU-minutes."]}}